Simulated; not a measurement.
{"formula": "La5AlS4", "space_group": "I4/m", "property": "electric field gradients and quadrupole couplings", "method": {"name": "r²SCAN+rVV10", "program": "dft", "known_error": "In our tests on 74 crystals, 83 quadrupole couplings of various elements lay typically 10% from the measured ones, and within 25% four times in five, though small ones can be far off."}, "notes": ["The gradients are for atoms at rest. Vzz is the tensor's principal value of largest size. A coupling is the size of eQVzz/h, for the isotope's tabulated quadrupole moment Q (Stone, IAEA, INDC(NDS)-0833, 2021). A site's number counts its element's sites in the structure's order."], "caution": "Some of these results are doubtful; see the notes after them.", "values": {"sites": {"La1": {"Vzz_1e21_V_per_m2": -3.69, "asymmetry": 0.0, "isotope": "139La", "quadrupole_coupling_size_MHz": 18.4, "highest_NQR_line_MHz": 3.93}, "La2": {"Vzz_1e21_V_per_m2": -5.45, "asymmetry": 0.07, "isotope": "139La", "quadrupole_coupling_size_MHz": 27.1, "highest_NQR_line_MHz": 5.81}, "Al": {"Vzz_1e21_V_per_m2": 1.14, "asymmetry": 0.0, "Vzz_axis": "along c (towards a neighbouring La)", "isotope": "27Al", "quadrupole_coupling_size_MHz": 4.04, "highest_NQR_line_MHz": 1.21}, "S": {"Vzz_1e21_V_per_m2": 0.51, "asymmetry": 0.86, "isotope": "33S", "quadrupole_coupling_size_MHz": 0.861, "highest_NQR_line_MHz": 0.481}}}, "structure": {"cell": {"a": 9.474, "c": 5.954}, "sites": [["La", "2a", 0, 0, 0], ["La", "8h", 0.1925, 0.3964, 0], ["Al", "2b", 0, 0, 0.5], ["S", "8h", 0.103, 0.6983, 0]], "relaxed_in": "r²SCAN+rVV10", "starting_structure": "a guess, made by putting other elements into a known structure and scaling its cell"}, "ground_state": {"method": "r²SCAN+rVV10", "program": "dft", "energy_above_hull_meV_per_atom": 71, "magnetic_order": "none"}, "notes_on_the_results": {"notes": ["By Löwdin's projections, Al's p orbital along the axis of Vzz holds 0.74 electrons, and the two across it 0.85 each on average. These counts move charge from anions to cations, so they compare only between sites with like neighbours, and to about 0.03 electron. In our tests an imbalance of under 0.2 electron followed the gradient poorly.", "At La1, La2 and S, a coarser mesh of k-points may change the gradient by up to a quarter, or by 0.04 × 10²¹ V/m² where it is small.", "Where the asymmetry is near 1, Vzz's sign and axis say little."]}, "run_times": {"this_property": ["r²SCAN+rVV10 single point with electric field gradients, 2 runs (10 atoms): 17 s (768 k-points) and 24 s (1,440 k-points) on 16 vCPUs (AMD EPYC).", "r²SCAN+rVV10 single point (10 atoms, 320 k-points): 10 s on 16 vCPUs (AMD EPYC).", "Together these used 14 vCPU-minutes."]}}